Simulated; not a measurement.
{"formula": "YAl2", "space_group": "Fd-3m", "property": "relaxed structure and ground state", "method": {"name": "PBE", "program": "VASP 6.6.1", "in_general": "The crystal is relaxed with density functional theory in VASP, a plane-wave PAW code, using PBE, a GGA functional, with spin. DFT starts from a learned potential's guess (PET-MAD or PET-OMat) where that lies near the starting structure, and from the starting structure too where the guess goes far. A few collinear magnetic orders are tried wherever a moment survives, and the relaxation keeps the starting symmetry unless such an order lowers it. All this is at 0 K, for perfectly ordered crystals, without zero-point energy, spin–orbit coupling, a Hubbard U or long-range dispersion forces. VASP gives the energies, forces and stresses, and our own optimiser moves the atoms and the cell, with the stress corrected for the finite cutoff."}, "values": {"volume_Å3_per_atom": 20.36, "density_g_per_cm3": 3.88, "formation_energy_eV_per_atom": -0.541, "band_gap_eV": 0.0, "magnetic_order": "none"}, "structure": {"origin_choice": 2, "cell": {"a": 7.877}, "sites": [["Y", "8a", 0.125, 0.125, 0.125], ["Al", "16d", 0.5, 0.5, 0.5]], "relaxed_in": "PBE", "starting_structure": "a calculated one from the Materials Project", "before_relaxation": {"space_group": "Fd-3m", "origin_choice": 2, "cell": {"a": 7.849}, "sites": [["Y", "8a", 0.125, 0.125, 0.125], ["Al", "16d", 0.5, 0.5, 0.5]]}}, "notes_on_the_results": {"notes": ["Relaxed YAl₂: space group Fd-3m, 6 atoms in the primitive cell, 20.36 Å³ per atom, 3.88 g/cm³", "Neighbours: Y has 12 Al at 3.27 Å and 4 Y at 3.41 Å. Al has 6 Al at 2.78 Å and 6 Y at 3.27 Å [icosahedron].", "Formation energy: −0.541 eV per atom, from hcp Y (space group P6_3/mmc) and fcc Al (space group Fm-3m).", "Magnetism: no moments. No lower state came from starting with parallel spins.", "Band gap (PBE): none, so it is a metal. The density of states at the Fermi level, averaged over about 0.1 eV, is 0.67 per eV per atom."]}, "run_times": {"this_calculation": ["VASP, PBE single point, 4 runs (6 atoms): from 13 s (4×4×4 k-mesh, spin-polarised, light settings) to 20 s (6×6×6 k-mesh, spin-polarised, light settings) on 16 vCPUs, summing to 66 s.", "The learned potential PET-OMat, finite-difference Hessian to precondition DFT's relaxation (6 atoms): 10 s on 4 vCPUs (AMD EPYC).", "VASP, PBE relaxation (6 atoms, 6×6×6 k-mesh, 2 steps): 30 s on 16 vCPUs (AMD EPYC).", "VASP, PBE single point with band energies (6 atoms, 7×7×7 k-mesh, bands at 45 k-points): 31 s on 16 vCPUs (Intel Xeon).", "Together these used 35 vCPU-minutes."]}}